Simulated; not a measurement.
{"material": "NbAl₃ on InP(001)", "family": "metallic compounds on III–V and II–VI semiconductors", "design": {"semiconductor": "InP", "face": "(001)", "contact": "NbAl3"}, "name": "NbAl₃ on InP(001)", "semiconductor": "InP", "semiconductor_face": "(001)", "contact": "NbAl3", "contact_structure": "D0₂₂", "contact_space_group": "I4/mmm", "spin": "none, so any magnetic order is left out", "terminating_element": null, "segregated_element": null, "method": "Periodic cells of alternating semiconductor and contact, each with two interfaces and its own orientation of the contact, which takes the strain. The learned potential PET-MAD chose each cell's endings and arrangement. Our DFT code then relaxed all but the semiconductor's middle in r²SCAN (PAW, 480 eV). A barrier joins r²SCAN's Fermi level to the bulk's HSE06 band edges through the electrostatic potential in that middle, with spin–orbit coupling in the valence edge. It and the interface energy are means of the cell's two interfaces. The interface energy is against the bulk semiconductor and the strained contact, whose strain energy is the learned potential's, at the chemical potentials given, which are in the middle of any range that is left free, and against the pure element for any added atoms. That with no reservoir has each cell at the potentials that favour it least, of those that the two crystals allow. A relaxation has settled once its forces are under 0.12 eV/Å and the next step promises under 0.03 eV, or once they are under 0.35 eV/Å and two steps have gained under 0.03 eV.", "check_against_measurements": {"summary": "This method failed its comparison with measurements on such contacts. Against 47 published barriers of cleanly laid contacts on III–V crystals, nearly all pure metals and two on an antimony-covered face, it was 0.30 eV off (root mean square), and 0.19 eV too low on average. The difference between two contacts on one crystal was 0.22 eV off, which is worse than the 0.17 eV of predicting none, though the difference between two semiconductors under one metal did beat that. These compounds, the ordered alloys and interface energies are unchecked. So these values are this method's, and aren't known to be a real contact's.", "properties": {}}, "notes": ["every interface is clean and at 0 K; the search lets the outer 3 to 4 Å of each crystal mix, which for a reactive metal can take up most or all of the contact, as that may be only 11 Å thick", "the search is short and can miss the lowest arrangement, and the barriers have no image lowering or band bending", "the k-mesh is shifted to leave out the zone's centre, so states at a band's very edge aren't sampled; a negative barrier means that the Fermi level lies in the band, and its size is rough", "VASP supplied the band edges' small steps from the k-mesh to the true extrema, and the spin–orbit shift"], "caution": "Some of these results are doubtful; see the notes after them.", "electron_barrier_eV": 0.28, "hole_barrier_eV": 1.06, "hse06_band_gap_eV": 1.34, "interface_energy_J_per_m2": 0.98, "interface_energy_with_no_reservoir_J_per_m2": 1.47, "values_are": "means over the cells", "cells_without_a_result": 0, "barrier_standard_error_eV": 0.19, "barrier_standard_error_is": "from the difference between a cell's two interfaces", "chemical_potentials_against_the_elements_eV": {"In": -0.38, "P": -0.38, "Nb": -0.96, "Al": -0.32}, "cells": [{"contact_face": "(001)", "contact_strains_percent": [-2.6, -2.6], "area_angstrom2": 69.7, "formula": "Al55In32Nb15P38", "electron_barrier_eV": 0.25, "hole_barrier_eV": 1.08, "interface_energy_J_per_m2": 0.75, "k_mesh": [4, 4, 1], "largest_force_eV_per_angstrom": 0.076, "relaxation_settled": true, "thickest_mixed_layer_angstrom": 0.0, "contact_atoms": 70, "contact_atoms_over_3.6_angstrom_from_the_semiconductors": 50, "structure_from_the_learned_potential": {"lattice_angstrom": [[8.349, 0.0, 0.0], [0.0, 8.349, 0.0], [-1.266, -3.74, 41.082]], "species": ["Al", "Al", "Al", "Al", "Al", "Nb", "Nb", "Nb", "Nb", "Nb", "Al", "Al", "Al", "Al", "Al", "Al", "Al", "Al", "Al", "Al", "P", "P", "P", "P", "P", "In", "In", "In", "In", "P", "P", "P", "P", "In", "In", "In", "In", "P", "P", "P", "P", "In", "In", "In", "In", "P", "P", "P", "P", "In", "In", "In", "In", "P", "P", "P", "P", "In", "In", "In", "In", "P", "P", "P", "P", "In", "In", "In", "In", "P", "P", "P", "P", "In", "In", "In", "In", "P", "P", "P", "P", "In", "In", "In", "In", "P", "P", "P", "P", "P", "Al", "Al", "Al", "Al", "Al", "Al", "Al", "Al", "Al", "Al", "Nb", "Nb", "Nb", "Nb", "Nb", "Al", "Al", "Al", "Al", "Al", "Al", "Al", "Al", "Al", "Al", "Al", "Al", "Al", "Al", "Al", "Al", "Al", "Al", "Al", "Al", "Nb", "Nb", "Nb", "Nb", "Nb", "Al", "Al", "Al", "Al", "Al", "Al", "Al", "Al", "Al", "Al"], "cartesian_positions_angstrom": [[4.175, 4.165, -16.312], [2.5, 7.491, -16.3], [5.849, 0.839, -16.299], [7.504, 5.84, -16.29], [0.844, 2.491, -16.291], [5.01, 6.684, -16.182], [3.341, 1.646, -16.182], [8.351, 8.34, -16.166], [6.702, 3.337, -16.162], [1.651, 4.993, -16.164], [3.335, 5.818, -14.122], [5.012, 2.514, -14.122], [1.672, 0.821, -14.107], [6.676, 7.512, -14.106], [5.832, 5.009, -14.102], [2.516, 3.32, -14.102], [4.174, 8.338, -14.095], [7.536, 1.661, -14.091], [0.811, 6.666, -14.092], [8.349, 4.167, -14.014], [2.482, 7.458, -12.597], [5.862, 0.872, -12.596], [4.172, 4.164, -12.587], [7.435, 5.872, -12.51], [0.91, 2.458, -12.508], [5.786, 6.161, -10.278], [2.559, 2.183, -10.28], [5.425, 1.891, -10.166], [2.922, 6.451, -10.171], [6.256, 4.027, -8.952], [2.093, 4.316, -8.95], [2.081, 0.104, -8.811], [6.268, 8.238, -8.808], [4.174, 4.172, -7.402], [4.174, 8.346, -7.306], [-0.002, 4.175, -7.468], [-0.001, 8.35, -7.365], [4.173, 6.234, -5.888], [4.177, 2.108, -5.888], [-0.005, 6.236, -5.921], [0.008, 2.112, -5.921], [6.262, 2.087, -4.428], [6.262, 6.262, -4.428], [2.087, 2.087, -4.428], [2.087, 6.262, -4.428], [6.262, 4.174, -2.952], [6.262, 0.0, -2.952], [2.087, 4.174, -2.952], [2.087, 0.0, -2.952], [0.0, 8.349, -1.476], [0.0, 4.174, -1.476], [4.174, 8.349, -1.476], [4.174, 4.174, -1.476], [0.0, 2.087, 0.0], [0.0, 6.262, 0.0], [4.174, 2.087, 0.0], [4.174, 6.262, 0.0], [2.087, 6.262, 1.476], [2.087, 2.087, 1.476], [6.262, 6.262, 1.476], [6.262, 2.087, 1.476], [2.087, 0.0, 2.952], [2.087, 4.174, 2.952], [6.262, 0.0, 2.952], [6.262, 4.174, 2.952], [4.174, 4.174, 4.428], [4.174, 8.349, 4.428], [0.0, 4.174, 4.428], [0.0, 0.0, 4.428], [4.2, 6.254, 5.92], [4.198, 2.085, 5.888], [-0.025, 6.267, 5.921], [-0.024, 2.088, 5.888], [6.26, 2.089, 7.402], [6.261, 6.263, 7.469], [2.086, 2.088, 7.307], [2.087, 6.264, 7.365], [2.19, 4.182, 8.809], [1.98, 8.344, 8.81], [6.4, 4.17, 8.952], [6.123, 8.356, 8.952], [3.984, 0.837, 10.165], [0.188, 3.346, 10.169], [4.266, 3.698, 10.28], [8.252, 0.487, 10.283], [4.544, 5.356, 12.511], [7.956, 7.182, 12.512], [6.252, 2.098, 12.59], [2.958, 0.409, 12.596], [1.193, 3.788, 12.6], [6.252, 6.269, 14.02], [3.749, 7.085, 14.097], [0.406, 5.46, 14.102], [2.077, 2.098, 14.103], [7.097, 0.438, 14.109], [1.249, 7.944, 14.111], [5.406, 3.755, 14.111], [2.907, 4.598, 14.113], [4.6, 1.257, 14.127], [7.904, 2.936, 14.13], [5.425, 7.922, 16.172], [7.08, 4.623, 16.174], [2.079, 6.273, 16.174], [0.423, 1.264, 16.191], [3.734, 2.933, 16.191], [4.577, 5.428, 16.299], [7.926, 7.116, 16.299], [2.925, 0.423, 16.306], [1.229, 3.773, 16.308], [6.252, 2.097, 16.32], [4.58, 1.259, 18.395], [1.244, 7.942, 18.394], [6.25, 6.271, 18.39], [2.907, 4.601, 18.394], [7.919, 2.935, 18.396], [2.076, 2.097, 18.397], [7.088, 0.426, 18.394], [3.748, 7.104, 18.392], [0.404, 5.44, 18.393], [5.412, 3.768, 18.395], [3.744, 2.932, 20.545], [0.405, 1.261, 20.547], [5.416, 7.941, 20.546], [2.075, 6.27, 20.543], [7.083, 4.602, 20.546], [4.582, 5.438, 20.544], [1.239, 3.767, 20.545], [6.251, 2.097, 20.547], [2.913, 0.426, 20.545], [7.921, 7.106, 20.546], [5.413, 3.768, 22.695], [2.071, 2.094, 22.694], [7.084, 0.425, 22.7], [3.747, 7.104, 22.694], [0.405, 5.432, 22.694], [2.909, 4.6, 22.693], [7.915, 2.928, 22.698], [4.581, 1.264, 22.696], [1.238, 7.937, 22.696], [6.252, 6.272, 22.697]]}, "structure_relaxed_in_r2scan": {"lattice_angstrom": [[8.349, 0.0, 0.0], [0.0, 8.349, 0.0], [-1.263, -3.74, 41.102]], "species": ["Al", "Al", "Al", "Al", "Al", "Nb", "Nb", "Nb", "Nb", "Nb", "Al", "Al", "Al", "Al", "Al", "Al", "Al", "Al", "Al", "Al", "P", "P", "P", "P", "P", "In", "In", "In", "In", "P", "P", "P", "P", "In", "In", "In", "In", "P", "P", "P", "P", "In", "In", "In", "In", "P", "P", "P", "P", "In", "In", "In", "In", "P", "P", "P", "P", "In", "In", "In", "In", "P", "P", "P", "P", "In", "In", "In", "In", "P", "P", "P", "P", "In", "In", "In", "In", "P", "P", "P", "P", "In", "In", "In", "In", "P", "P", "P", "P", "P", "Al", "Al", "Al", "Al", "Al", "Al", "Al", "Al", "Al", "Al", "Nb", "Nb", "Nb", "Nb", "Nb", "Al", "Al", "Al", "Al", "Al", "Al", "Al", "Al", "Al", "Al", "Al", "Al", "Al", "Al", "Al", "Al", "Al", "Al", "Al", "Al", "Nb", "Nb", "Nb", "Nb", "Nb", "Al", "Al", "Al", "Al", "Al", "Al", "Al", "Al", "Al", "Al"], "cartesian_positions_angstrom": [[4.175, 4.167, -16.302], [2.501, 7.5, -16.293], [5.848, 0.833, -16.296], [7.512, 5.836, -16.278], [0.838, 2.497, -16.28], [5.01, 6.677, -16.195], [3.338, 1.656, -16.195], [8.349, 8.342, -16.184], [6.684, 3.334, -16.172], [1.665, 4.998, -16.172], [3.343, 5.823, -14.129], [5.005, 2.51, -14.129], [1.667, 0.831, -14.118], [6.682, 7.502, -14.118], [5.836, 5.006, -14.105], [2.512, 3.327, -14.105], [4.174, 8.341, -14.116], [7.526, 1.659, -14.1], [0.822, 6.675, -14.102], [8.349, 4.168, -14.033], [2.491, 7.479, -12.599], [5.856, 0.854, -12.598], [4.175, 4.167, -12.586], [7.454, 5.874, -12.511], [0.894, 2.461, -12.513], [5.778, 6.182, -10.256], [2.569, 2.161, -10.256], [5.396, 1.902, -10.171], [2.952, 6.44, -10.171], [6.269, 4.03, -8.962], [2.079, 4.313, -8.963], [2.063, 0.078, -8.82], [6.285, 8.265, -8.82], [4.174, 4.172, -7.421], [4.174, 8.347, -7.325], [-0.0, 4.174, -7.459], [-0.0, 8.348, -7.346], [4.171, 6.236, -5.9], [4.178, 2.11, -5.899], [-0.008, 6.234, -5.915], [0.008, 2.113, -5.915], [6.262, 2.087, -4.428], [6.262, 6.262, -4.428], [2.087, 2.087, -4.428], [2.087, 6.262, -4.428], [6.262, 4.174, -2.952], [6.262, 0.0, -2.952], [2.087, 4.174, -2.952], [2.087, 0.0, -2.952], [0.0, 8.349, -1.476], [0.0, 4.174, -1.476], [4.174, 8.349, -1.476], [4.174, 4.174, -1.476], [0.0, 2.087, 0.0], [0.0, 6.262, 0.0], [4.174, 2.087, 0.0], [4.174, 6.262, 0.0], [2.087, 6.262, 1.476], [2.087, 2.087, 1.476], [6.262, 6.262, 1.476], [6.262, 2.087, 1.476], [2.087, 0.0, 2.952], [2.087, 4.174, 2.952], [6.262, 0.0, 2.952], [6.262, 4.174, 2.952], [4.174, 4.174, 4.428], [4.174, 8.349, 4.428], [0.0, 4.174, 4.428], [0.0, 0.0, 4.428], [4.2, 6.254, 5.915], [4.197, 2.084, 5.9], [-0.028, 6.27, 5.915], [-0.025, 2.09, 5.9], [6.26, 2.088, 7.421], [6.261, 6.263, 7.46], [2.086, 2.088, 7.326], [2.086, 6.263, 7.347], [2.166, 4.199, 8.821], [2.004, 8.326, 8.822], [6.4, 4.183, 8.963], [6.119, 8.343, 8.963], [3.991, 0.868, 10.171], [0.178, 3.313, 10.173], [4.248, 3.695, 10.257], [8.27, 0.486, 10.257], [4.546, 5.377, 12.511], [7.958, 7.164, 12.513], [6.252, 2.097, 12.586], [2.94, 0.414, 12.598], [1.214, 3.778, 12.599], [6.251, 6.271, 14.033], [3.744, 7.094, 14.101], [0.41, 5.449, 14.1], [2.077, 2.096, 14.117], [7.091, 0.434, 14.105], [1.238, 7.938, 14.118], [5.413, 3.759, 14.104], [2.917, 4.604, 14.116], [4.595, 1.266, 14.129], [7.908, 2.927, 14.13], [5.421, 7.936, 16.172], [7.084, 4.606, 16.172], [2.076, 6.27, 16.183], [0.412, 1.26, 16.195], [3.741, 2.933, 16.194], [4.582, 5.434, 16.277], [7.921, 7.108, 16.279], [2.918, 0.423, 16.292], [1.236, 3.77, 16.292], [6.251, 2.097, 16.303], [4.582, 1.26, 18.394], [1.241, 7.941, 18.39], [6.252, 6.272, 18.382], [2.912, 4.602, 18.39], [7.921, 2.932, 18.396], [2.077, 2.096, 18.392], [7.087, 0.425, 18.393], [3.747, 7.106, 18.388], [0.406, 5.436, 18.388], [5.416, 3.77, 18.391], [3.747, 2.933, 20.55], [0.406, 1.26, 20.552], [5.417, 7.94, 20.549], [2.075, 6.271, 20.548], [7.086, 4.602, 20.549], [4.581, 5.438, 20.546], [1.241, 3.766, 20.55], [6.252, 2.096, 20.556], [2.912, 0.427, 20.548], [7.92, 7.106, 20.55], [5.416, 3.767, 22.71], [2.075, 2.097, 22.707], [7.086, 0.426, 22.718], [3.747, 7.104, 22.704], [0.406, 5.437, 22.708], [2.91, 4.601, 22.708], [7.92, 2.931, 22.712], [4.583, 1.262, 22.709], [1.24, 7.94, 22.709], [6.251, 6.272, 22.71]]}}, {"contact_face": "(110)", "contact_strains_percent": [2.6, -2.7], "area_angstrom2": 69.7, "formula": "Al44In32Nb14P38", "electron_barrier_eV": 0.3, "hole_barrier_eV": 1.03, "interface_energy_J_per_m2": 1.21, "rough_electron_barriers_at_the_semiconductors_upper_and_lower_faces_from_the_field_in_its_middle_eV": [-0.08, 0.68], "k_mesh": [4, 4, 1], "largest_force_eV_per_angstrom": 0.082, "relaxation_settled": true, "thickest_mixed_layer_angstrom": 0.4, "contact_atoms": 58, "contact_atoms_over_3.6_angstrom_from_the_semiconductors": 37, "structure_from_the_learned_potential": {"lattice_angstrom": [[-8.349, 0.0, 0.0], [-4.174, -8.349, 0.0], [-4.242, -1.14, 39.159]], "species": ["Al", "Al", "Al", "Al", "Al", "Al", "Nb", "Nb", "Nb", "Al", "Al", "Al", "P", "Al", "Al", "Al", "Al", "Al", "P", "P", "P", "P", "In", "In", "In", "In", "P", "P", "P", "P", "In", "In", "In", "In", "P", "P", "P", "P", "In", "In", "In", "In", "P", "P", "P", "P", "In", "In", "In", "In", "P", "P", "P", "P", "In", "In", "In", "In", "P", "P", "P", "P", "In", "In", "In", "In", "P", "P", "P", "P", "In", "In", "In", "In", "P", "P", "P", "P", "In", "In", "In", "In", "P", "P", "P", "P", "P", "Al", "Al", "Al", "Nb", "Nb", "Al", "Al", "Al", "Al", "Al", "Al", "Nb", "Al", "Nb", "Nb", "Al", "Al", "Al", "Al", "Al", "Al", "Al", "Al", "Nb", "Nb", "Nb", "Al", "Al", "Al", "Al", "Al", "Al", "Al", "Al", "Al", "Nb", "Nb", "Nb", "Al", "Al", "Al"], "cartesian_positions_angstrom": [[-4.19, -6.274, -16.355], [-4.181, -3.469, -16.281], [-8.375, -0.729, -16.285], [-8.365, -6.275, -16.256], [-8.348, -3.482, -16.238], [-4.205, -0.716, -16.25], [-2.104, -2.097, -14.979], [-10.492, -7.621, -14.935], [-6.241, -4.921, -14.93], [-6.279, -2.099, -14.867], [-6.354, -7.71, -14.826], [-10.378, -4.836, -14.822], [-4.192, -6.275, -13.895], [-4.172, -3.724, -13.588], [-8.388, -0.466, -13.589], [-8.363, -6.274, -13.572], [-4.184, -0.755, -13.453], [-8.369, -3.437, -13.443], [-9.88, -7.56, -12.436], [-6.86, -4.994, -12.423], [-4.174, -2.378, -11.7], [-8.355, -1.806, -11.699], [-5.627, -6.128, -10.397], [-11.078, -6.402, -10.395], [-6.264, -2.089, -10.23], [-2.09, -2.092, -10.256], [-10.398, -4.281, -8.94], [-6.297, -8.251, -8.938], [-10.477, -8.336, -8.789], [-6.216, -4.192, -8.789], [-0.066, -0.026, -7.364], [-4.176, 0.05, -7.403], [-8.347, -4.226, -7.404], [-4.105, -4.15, -7.365], [-4.174, -6.264, -5.907], [-8.348, -6.263, -5.881], [-8.364, -2.126, -5.914], [-4.157, -2.051, -5.914], [-6.262, -2.087, -4.428], [-2.087, -2.087, -4.428], [-6.262, -6.262, -4.428], [-10.436, -6.262, -4.428], [-10.436, -8.349, -2.952], [-6.262, -8.349, -2.952], [-6.262, -4.174, -2.952], [-2.087, -4.174, -2.952], [-4.174, -4.174, -1.476], [-8.349, -4.174, -1.476], [0.0, 0.0, -1.476], [-4.174, 0.0, -1.476], [-4.174, -2.087, 0.0], [-8.349, -2.087, 0.0], [-4.174, -6.262, 0.0], [-8.349, -6.262, 0.0], [-10.436, -6.262, 1.476], [-6.262, -6.262, 1.476], [-6.262, -2.087, 1.476], [-2.087, -2.087, 1.476], [-2.087, -4.174, 2.952], [-6.262, -4.174, 2.952], [-10.436, -8.349, 2.952], [-6.262, -8.349, 2.952], [-4.174, 0.0, 4.428], [0.0, 0.0, 4.428], [-4.174, -4.174, 4.428], [-8.349, -4.174, 4.428], [-8.348, -6.269, 5.946], [-4.167, -6.264, 5.93], [-4.179, -2.09, 5.912], [-8.353, -2.08, 5.887], [-2.077, -2.094, 7.346], [-6.283, -2.06, 7.349], [-10.447, -6.264, 7.42], [-6.243, -6.269, 7.406], [-6.293, -4.132, 8.841], [-10.32, -4.145, 8.876], [-2.117, -0.048, 8.884], [-6.286, -0.027, 8.914], [-4.136, -3.771, 10.112], [-8.391, -0.32, 10.335], [-8.362, -8.308, 10.399], [-8.272, -4.266, 10.48], [-8.495, -6.318, 11.983], [-4.227, -1.945, 12.114], [-8.311, -2.253, 12.118], [-4.428, -7.106, 12.363], [-4.345, -4.887, 12.373], [-2.107, -3.136, 13.185], [-6.173, -0.496, 13.215], [-6.494, -6.066, 13.309], [-6.222, -3.255, 13.431], [-10.617, -6.053, 13.431], [-8.434, -4.605, 14.693], [-8.421, -1.882, 14.708], [-4.202, -1.887, 14.728], [-8.456, -7.368, 14.764], [-4.303, -7.42, 14.777], [-4.246, -4.622, 14.876], [-6.345, -0.472, 15.984], [-2.168, -0.457, 15.956], [-2.159, -3.232, 16.038], [-6.355, -6.022, 16.068], [-6.35, -3.243, 16.092], [-10.511, -6.024, 16.093], [-8.43, -1.842, 17.434], [-8.43, -7.421, 17.432], [-4.258, -4.629, 17.504], [-4.262, -7.418, 17.463], [-8.431, -4.63, 17.423], [-4.253, -1.847, 17.437], [-6.347, -3.25, 18.805], [-2.168, -0.463, 18.769], [-10.52, -6.01, 18.798], [-2.155, -3.233, 18.786], [-6.341, -0.459, 18.765], [-6.347, -6.034, 18.802], [-8.429, -4.635, 20.155], [-4.259, -1.844, 20.15], [-4.255, -7.417, 20.166], [-8.428, -1.844, 20.159], [-8.434, -7.42, 20.123], [-4.262, -4.632, 20.187], [-6.345, -6.031, 21.533], [-2.17, -3.243, 21.512], [-6.344, -0.451, 21.522], [-10.523, -6.028, 21.509], [-6.342, -3.241, 21.523], [-2.153, -0.458, 21.496]]}, "structure_relaxed_in_r2scan": {"lattice_angstrom": [[-8.349, 0.0, 0.0], [-4.174, -8.349, 0.0], [-4.239, -1.148, 39.155]], "species": ["Al", "Al", "Al", "Al", "Al", "Al", "Nb", "Nb", "Nb", "Al", "Al", "Al", "P", "Al", "Al", "Al", "Al", "Al", "P", "P", "P", "P", "In", "In", "In", "In", "P", "P", "P", "P", "In", "In", "In", "In", "P", "P", "P", "P", "In", "In", "In", "In", "P", "P", "P", "P", "In", "In", "In", "In", "P", "P", "P", "P", "In", "In", "In", "In", "P", "P", "P", "P", "In", "In", "In", "In", "P", "P", "P", "P", "In", "In", "In", "In", "P", "P", "P", "P", "In", "In", "In", "In", "P", "P", "P", "P", "P", "Al", "Al", "Al", "Nb", "Nb", "Al", "Al", "Al", "Al", "Al", "Al", "Nb", "Al", "Nb", "Nb", "Al", "Al", "Al", "Al", "Al", "Al", "Al", "Al", "Nb", "Nb", "Nb", "Al", "Al", "Al", "Al", "Al", "Al", "Al", "Al", "Al", "Nb", "Nb", "Nb", "Al", "Al", "Al"], "cartesian_positions_angstrom": [[-4.184, -6.271, -16.341], [-4.179, -3.463, -16.286], [-8.364, -0.727, -16.29], [-8.358, -6.269, -16.296], [-8.357, -3.478, -16.248], [-4.186, -0.711, -16.259], [-2.096, -2.094, -14.991], [-10.451, -7.619, -14.933], [-6.266, -4.92, -14.927], [-6.27, -2.094, -14.876], [-6.339, -7.721, -14.827], [-10.38, -4.817, -14.82], [-4.184, -6.269, -13.898], [-4.178, -3.74, -13.567], [-8.367, -0.447, -13.571], [-8.356, -6.27, -13.61], [-4.19, -0.773, -13.46], [-8.35, -3.414, -13.453], [-9.877, -7.526, -12.439], [-6.839, -5.01, -12.433], [-4.204, -2.37, -11.699], [-8.33, -1.81, -11.698], [-5.612, -6.164, -10.364], [-11.094, -6.364, -10.366], [-6.266, -2.089, -10.204], [-2.092, -2.089, -10.289], [-10.407, -4.255, -8.936], [-6.296, -8.272, -8.935], [-10.462, -8.324, -8.794], [-6.24, -4.203, -8.792], [-0.055, -0.031, -7.376], [-4.17, 0.046, -7.399], [-8.357, -4.223, -7.399], [-4.122, -4.146, -7.376], [-4.175, -6.263, -5.906], [-8.349, -6.263, -5.874], [-8.364, -2.12, -5.904], [-4.16, -2.055, -5.904], [-6.262, -2.087, -4.428], [-2.087, -2.087, -4.428], [-6.262, -6.262, -4.428], [-10.436, -6.262, -4.428], [-10.436, -8.349, -2.952], [-6.262, -8.349, -2.952], [-6.262, -4.174, -2.952], [-2.087, -4.174, -2.952], [-4.174, -4.174, -1.476], [-8.349, -4.174, -1.476], [0.0, 0.0, -1.476], [-4.174, 0.0, -1.476], [-4.174, -2.087, 0.0], [-8.349, -2.087, 0.0], [-4.174, -6.262, 0.0], [-8.349, -6.262, 0.0], [-10.436, -6.262, 1.476], [-6.262, -6.262, 1.476], [-6.262, -2.087, 1.476], [-2.087, -2.087, 1.476], [-2.087, -4.174, 2.952], [-6.262, -4.174, 2.952], [-10.436, -8.349, 2.952], [-6.262, -8.349, 2.952], [-4.174, 0.0, 4.428], [0.0, 0.0, 4.428], [-4.174, -4.174, 4.428], [-8.349, -4.174, 4.428], [-8.372, -6.268, 5.949], [-4.161, -6.264, 5.926], [-4.19, -2.089, 5.906], [-8.362, -2.079, 5.886], [-2.09, -2.105, 7.349], [-6.292, -2.043, 7.352], [-10.463, -6.273, 7.459], [-6.248, -6.28, 7.386], [-6.312, -4.14, 8.808], [-10.375, -4.135, 8.92], [-2.112, -0.048, 8.859], [-6.295, -0.038, 8.956], [-4.209, -3.752, 10.157], [-8.426, -0.342, 10.363], [-8.325, -8.29, 10.398], [-8.28, -4.277, 10.464], [-8.48, -6.317, 11.962], [-4.188, -1.892, 12.163], [-8.335, -2.286, 12.144], [-4.414, -7.112, 12.377], [-4.311, -4.899, 12.421], [-2.1, -3.121, 13.207], [-6.116, -0.461, 13.227], [-6.49, -6.065, 13.296], [-6.196, -3.245, 13.392], [-10.587, -6.054, 13.468], [-8.425, -4.606, 14.638], [-8.398, -1.892, 14.699], [-4.203, -1.898, 14.736], [-8.439, -7.338, 14.774], [-4.285, -7.417, 14.777], [-4.231, -4.628, 14.868], [-6.33, -0.474, 15.985], [-2.158, -0.461, 15.951], [-2.143, -3.222, 16.042], [-6.349, -6.035, 16.069], [-6.34, -3.256, 16.078], [-10.51, -6.013, 16.099], [-8.422, -1.845, 17.433], [-8.416, -7.423, 17.447], [-4.252, -4.632, 17.494], [-4.257, -7.416, 17.455], [-8.421, -4.631, 17.408], [-4.237, -1.852, 17.436], [-6.335, -3.25, 18.787], [-2.158, -0.459, 18.759], [-10.51, -6.016, 18.788], [-2.15, -3.235, 18.79], [-6.341, -0.462, 18.768], [-6.342, -6.028, 18.808], [-8.42, -4.638, 20.155], [-4.251, -1.849, 20.152], [-4.249, -7.414, 20.154], [-8.418, -1.851, 20.155], [-8.424, -7.416, 20.131], [-4.252, -4.633, 20.18], [-6.338, -6.036, 21.509], [-2.16, -3.242, 21.493], [-6.333, -0.45, 21.491], [-10.518, -6.023, 21.511], [-6.338, -3.242, 21.52], [-2.152, -0.462, 21.499]]}}], "notes_on_the_results": {"notes": ["in cells 1 and 2 the two interfaces together are rich in the semiconductor's anions, as the search could choose among a face's endings and add atoms; a real contact with fewer to draw on could have another barrier", "at electron barriers under 0.09 eV the Fermi level is inside r²SCAN's own conduction band, whose electrons may hold the barrier up", "the search could add or remove atoms at the chemical potentials given, as if from a reservoir, and the interface energy includes what that gained; had the two crystals been their only source, with pure elements left over, the same cells would give 1.47 J/m², or less if those elements reacted in turn"]}, "run_times": ["structure search with the learned potential PET-MAD, 2 runs (128 to 140 atoms): 506 to 650 s each on 16 vCPUs (AMD EPYC, Intel Xeon).", "r²SCAN relaxation in our DFT code, 2 runs (128 to 140 atoms): 116 to 158 s each on 16 vCPUs (AMD EPYC).", "r²SCAN single point in our DFT code (140 atoms): 601 s on 16 vCPUs (AMD EPYC).", "r²SCAN single point in our DFT code (128 atoms): 135 s on 16 vCPUs (AMD EPYC)."]}